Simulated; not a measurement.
{"material": "amorphous Si₇₄C₁₅N₁₁ at 2.215 g/cm³", "family": "covalent amorphous films", "design": {"base": "Si", "second": "N", "second_percent": 11, "third": "C", "third_percent": 15, "fourth": null, "fourth_percent": 0, "packing": 89}, "nominal_atomic_percent": {"C": 15.0, "N": 11.0, "Si": 74.0}, "method": "One cell of this glass, which learned potentials quenched from the melt and DFT then relaxed. One cell's values scatter about the glass's. Springs hindered gas molecules from forming while it was hot, and where there is Si they also hinder any O from bonding to C or H. The density is an input. So fast a quench leaves far more dangling bonds than a real film has, and the composition may really crystallise or unmix. VASP then calculated the cells in r²SCAN+rVV10 at one k-point, without spin. A cell counts as relaxed if no force is over 0.15 eV/Å. A learned potential proposes how the ions follow a strain or a field, and directions in which it slides are pinned. That can leave one cell's modulus a fifth too high. The moduli are Voigt's averages, an upper bound. Neighbours are counted within 0.4 Å of the sum of their covalent radii but not across four-membered rings, and their means are over the atoms other than hydrogen. The mean bond length averages each kind of bond's median, and leaves out bonds to hydrogen. The formation energy is from the elements' crystals and molecules, whose runs had their own cutoff and k-meshes, with no correction. The electrons' responses are plain r²SCAN's. The spectrum is of independent electrons on a finer mesh, with the empty bands raised by HSE06's shift. The index is at 633 nm, from ε∞ in a finite field, with that spectrum's dispersion. A defect's absorption can pull a cell's index below √ε∞.", "check_against_measurements": {"summary": "Against measurements on deposited films, at their measured densities, this method's mean error, and its root-mean-square error in a change, were: Young's modulus 15% high and 31% (9 cases, and 4 with no value); index 31% high and 76% (10 cases, and 7 with no value); dielectric constant κ 4% low and 23% (13 cases, and 1 with no value). Over amorphous materials of all sorts, they were 1% high and 2% for 50 bond lengths, and 1% high and 13% for 53 coordination numbers. The index did no better than predicting no change. No formation energy or thermal conductivity was compared.", "properties": {"Young's modulus": {"bar": "missed, with an error in a change of 31%, against a bar of 22% and 143% for predicting no change", "least_change_taken_as_resolved": "37%"}, "dielectric constant κ": {"bar": "missed, with an error in a change of 23%, against a bar of 15% and 40% for predicting no change", "least_change_taken_as_resolved": "27%"}, "mean bond length": {"bar": "missed, with an error in a change of 2.7% among films, against a bar of 2% and 22% for predicting no change", "least_change_taken_as_resolved": "4%"}, "mean coordination number": {"bar": "missed, with an error in a change of 13% (15% among films), against a bar of 10% and 69% for predicting no change", "least_change_taken_as_resolved": "17%"}}, "failed": {"refractive index": "an error in a change of 76%, against a bar of 3.5% and 18% for predicting no change"}}, "atoms_in_the_cell": {"C": 15, "N": 10, "Si": 73}, "density_g_per_cm3": 2.215, "youngs_modulus_gpa": 122.579, "mean_coordination": 3.857, "mean_bond_length_angstrom": 2.148, "formation_energy_ev_per_atom": 0.077, "pressure_gpa": -5.08, "static_dielectric_constant": 13.356, "refractive_index": 3.647, "bulk_modulus_gpa": 62.905, "shear_modulus_gpa": 52.151, "electronic_dielectric_constant": 10.774, "hse06_gap_between_levels_at_gamma_ev": 0.935, "failures": [], "structure_from_the_learned_potential": {"cubic_cell_side_angstrom": 12.113, "positions_angstrom": {"C": [[7.857, 1.934, 0.411], [10.251, 3.543, 0.043], [9.841, 4.813, 2.923], [10.678, 5.454, 5.912], [7.816, 3.933, 10.146], [7.572, 2.748, 3.24], [7.772, 11.973, 2.377], [10.578, 7.752, 3.738], [7.757, 9.739, 4.652], [10.425, 1.754, 2.321], [7.559, 6.974, 3.047], [7.758, 4.796, 5.393], [10.178, 11.524, 4.084], [9.964, 2.541, 5.142], [7.617, 4.923, 0.734]], "N": [[0.368, 3.139, 6.59], [9.967, 3.256, 8.009], [0.338, 3.844, 1.637], [8.536, 5.802, 8.062], [10.296, 5.403, 10.046], [8.654, 7.602, 5.846], [0.662, 5.651, 3.618], [7.563, 0.576, 5.136], [0.525, 1.34, 4.36], [1.25, 8.455, 4.279]], "Si": [[4.518, 11.245, 3.531], [8.484, 1.559, 2.122], [1.014, 4.525, 0.141], [0.994, 2.962, 10.543], [4.043, 1.231, 4.656], [10.582, 10.774, 2.24], [11.28, 8.493, 2.097], [8.508, 10.952, 0.977], [10.958, 1.947, 11.368], [6.562, 10.75, 9.781], [6.651, 2.779, 9.16], [10.985, 5.145, 11.603], [4.624, 4.993, 11.252], [6.559, 3.96, 2.13], [6.292, 10.304, 0.063], [0.774, 1.495, 6.109], [2.205, 6.016, 6.248], [10.826, 3.632, 6.458], [9.667, 1.405, 8.065], [7.793, 0.679, 9.367], [8.576, 9.305, 6.334], [5.966, 2.066, 0.693], [10.16, 7.202, 10.145], [8.869, 5.981, 6.361], [11.493, 12.064, 7.303], [1.898, 6.828, 4.125], [3.001, 1.63, 6.869], [2.837, 0.118, 8.911], [3.525, 7.387, 2.081], [7.16, 9.0, 8.257], [8.838, 3.748, 4.176], [10.655, 10.529, 5.685], [1.631, 8.792, 8.782], [0.894, 10.978, 8.716], [10.204, 7.214, 0.429], [1.519, 4.296, 2.812], [10.761, 3.523, 1.818], [1.96, 1.945, 3.434], [6.963, 5.443, 11.061], [8.579, 1.646, 6.088], [2.748, 1.469, 10.945], [11.554, 0.644, 1.19], [5.977, 12.016, 1.772], [9.22, 4.491, 9.022], [2.817, 10.735, 1.916], [3.479, 6.335, 9.705], [11.97, 6.687, 6.622], [8.255, 11.459, 4.086], [4.073, 9.267, 0.468], [5.667, 7.492, 3.4], [7.998, 7.029, 9.25], [8.764, 0.686, 11.463], [11.016, 5.86, 3.989], [3.393, 8.689, 10.357], [3.41, 7.469, 7.612], [3.063, 5.306, 1.049], [8.441, 3.535, 11.892], [4.42, 10.43, 8.898], [0.089, 7.047, 8.918], [10.885, 1.254, 4.036], [1.497, 8.88, 2.577], [8.647, 6.019, 1.813], [8.652, 8.026, 4.138], [6.455, 1.909, 4.632], [1.894, 0.749, 1.256], [5.094, 9.062, 7.018], [11.78, 8.507, 5.074], [5.831, 9.487, 4.678], [6.98, 3.333, 6.492], [4.813, 2.683, 10.811], [1.876, 3.855, 7.139], [1.488, 5.005, 9.232], [6.64, 5.532, 4.017]]}}, "structure_relaxed_by_dft": {"cubic_cell_side_angstrom": 12.113, "positions_angstrom": {"C": [[7.876, 1.938, 0.407], [10.264, 3.558, 0.059], [9.827, 4.827, 2.911], [10.678, 5.446, 5.902], [7.822, 3.918, 10.14], [7.557, 2.768, 3.235], [7.782, 11.981, 2.369], [10.558, 7.76, 3.736], [7.761, 9.744, 4.641], [10.433, 1.769, 2.335], [7.547, 6.958, 3.039], [7.749, 4.792, 5.389], [10.187, 11.534, 4.091], [9.961, 2.553, 5.141], [7.611, 4.935, 0.722]], "N": [[0.371, 3.117, 6.584], [9.975, 3.218, 8.013], [0.341, 3.865, 1.663], [8.546, 5.779, 8.055], [10.293, 5.382, 10.041], [8.637, 7.595, 5.836], [0.649, 5.668, 3.624], [7.557, 0.589, 5.127], [0.541, 1.33, 4.362], [1.214, 8.497, 4.299]], "Si": [[4.537, 11.246, 3.52], [8.491, 1.574, 2.131], [1.018, 4.516, 0.152], [1.028, 2.956, 10.563], [4.05, 1.217, 4.658], [10.614, 10.797, 2.251], [11.289, 8.484, 2.094], [8.534, 10.959, 0.977], [10.984, 1.951, 11.386], [6.555, 10.765, 9.732], [6.674, 2.744, 9.178], [11.013, 5.142, 11.585], [4.624, 4.997, 11.223], [6.555, 3.976, 2.107], [6.317, 10.346, 0.041], [0.76, 1.447, 6.123], [2.237, 5.973, 6.263], [10.829, 3.619, 6.452], [9.703, 1.357, 8.044], [7.829, 0.654, 9.355], [8.577, 9.299, 6.328], [5.984, 2.077, 0.677], [10.17, 7.179, 10.117], [8.865, 5.975, 6.355], [11.535, 12.034, 7.356], [1.801, 6.858, 4.197], [2.991, 1.533, 6.904], [2.764, 0.045, 8.921], [3.571, 7.44, 1.992], [7.156, 8.993, 8.236], [8.842, 3.758, 4.171], [10.643, 10.549, 5.716], [1.617, 8.834, 8.754], [0.696, 10.998, 9.077], [10.24, 7.192, 0.422], [1.516, 4.286, 2.842], [10.758, 3.542, 1.833], [1.97, 1.948, 3.45], [6.961, 5.444, 11.048], [8.573, 1.657, 6.102], [2.771, 1.437, 10.912], [11.578, 0.668, 1.199], [5.985, 12.041, 1.754], [9.228, 4.464, 9.017], [2.848, 10.729, 1.91], [3.474, 6.361, 9.7], [11.956, 6.684, 6.605], [8.256, 11.466, 4.081], [4.074, 9.284, 0.427], [5.642, 7.483, 3.385], [8.004, 7.02, 9.222], [8.805, 0.705, 11.447], [10.984, 5.864, 3.982], [3.362, 8.688, 10.328], [3.389, 7.491, 7.581], [3.093, 5.312, 1.055], [8.457, 3.546, 11.897], [4.406, 10.427, 8.867], [0.107, 7.065, 8.892], [10.881, 1.264, 4.051], [1.493, 8.887, 2.592], [8.659, 6.023, 1.797], [8.64, 8.025, 4.125], [6.451, 1.927, 4.632], [1.917, 0.754, 1.258], [5.101, 9.054, 7.006], [11.725, 8.524, 5.088], [5.839, 9.488, 4.67], [6.954, 3.331, 6.491], [4.812, 2.686, 10.79], [1.88, 3.81, 7.141], [1.478, 5.02, 9.222], [6.617, 5.54, 4.026]]}}, "run_times": ["melt and quenches on learned NEPs in LAMMPS, and an anneal on PET-MAD-S 1.6, 6 runs (97 to 102 atoms): 2,534 to 4,554 s each on 4 vCPUs (AMD EPYC, Intel Xeon).", "r²SCAN+rVV10 relaxation in VASP, 6 runs (97 to 102 atoms): 414 to 986 s each on 16 vCPUs (AMD EPYC, Intel Xeon).", "r²SCAN response to a field in VASP, 3 runs (97 to 102 atoms): 2,167 to 5,513 s each on 16 vCPUs (AMD EPYC).", "r²SCAN+rVV10 force constants in VASP, 3 runs (97 to 102 atoms): 904 to 1,134 s each on 16 vCPUs (AMD EPYC).", "r²SCAN+rVV10 elastic constants in VASP, 6 runs (97 to 102 atoms): 1,352 to 2,357 s each on 16 vCPUs (AMD EPYC).", "HSE06 levels in VASP, 4 runs (97 to 102 atoms): 128 to 180 s each on 16 vCPUs (AMD EPYC).", "r²SCAN optical spectrum in VASP, 4 runs (97 to 102 atoms): 692 to 898 s each on 16 vCPUs (AMD EPYC).", "r²SCAN response to a field in VASP, with no result: 141 s on 16 vCPUs (AMD EPYC).", "a step, with no result: 14,035 s on 16 vCPUs (AMD EPYC)."]}